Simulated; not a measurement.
{"series": "Capture at the levels of Al_Ga–Mg_Ga in β-Ga₂O₃", "what_changes": "the charge", "about": "These values are gathered from the members' own records, and the series may have further members that aren't given here. A pair of members is compared in the methods that have both. The methods disagree on it if two put it in opposite orders, each by more than any stated margin, and it's otherwise too close to tell if one is within that margin. Signs are counted likewise. A percentage is null where the mean size is within the margin. Agreement between methods doesn't show that they're right.", "quantities": [{"quantity": "the level above the valence band, in eV", "methods_and_checks": ["DFT, in supercells of 120 to 224 sites, with the screened hybrid HSE06, r²SCAN with 1/ε∞ of exact exchange (DD-r²SCAN), the middle-range hybrid HISS and plain r²SCAN. Each has its own band edges and its own curves, along the line between the two charges' minima. A small v is a vacancy. HSE06's levels passed their lab check, missing 55 measured ones, mostly in Si, Ge and GaN, by 0.13 eV on average (10% of the gap), while HISS's and r²SCAN's failed it. HSE06's differences within a host missed by 0.14 eV, nearly their own mean size, its only three in oxides were about 0.4 eV too shallow, and no gate oxide or silicon nitride was checked."], "members": [{"member": "(+1/0)", "note": "It lies on site 2 of Ga's 2 kinds (6 O at a mean 2.00 Å in the crystal) and site 2 of Ga's 2 kinds (6 O at a mean 2.00 Å in the crystal). Its own record has further notes. It's outside the gap in r²SCAN.", "HSE06": 0.55, "DD-r²SCAN": 1.34, "HISS": 1.17, "r²SCAN": -0.1}, {"member": "(0/-1)", "note": "It lies on site 2 of Ga's 2 kinds (6 O at a mean 2.00 Å in the crystal) and site 2 of Ga's 2 kinds (6 O at a mean 2.00 Å in the crystal).", "HSE06": 0.83, "DD-r²SCAN": 1.63, "HISS": 1.46, "r²SCAN": 0.25}], "agreement": {"margin": 0.03, "all methods": {"on_each_pair's_order": {"disagree": 0}}, "DD-r²SCAN against HSE06": {"on_each_member's_sign": {"agree": 2, "disagree": 0}, "on_each_pair's_order": {"disagree": 0}, "mean_difference": 0.795, "mean_absolute_difference_as_percent_of_the_mean_size": 115.2, "mean_absolute_difference_in_changes_between_members_as_percent_of_their_mean_size": 3.6}, "HISS against HSE06": {"on_each_member's_sign": {"agree": 2, "disagree": 0}, "on_each_pair's_order": {"disagree": 0}, "mean_difference": 0.625, "mean_absolute_difference_as_percent_of_the_mean_size": 90.6, "mean_absolute_difference_in_changes_between_members_as_percent_of_their_mean_size": 3.6}, "r²SCAN against HSE06": {"on_each_pair's_order": {"disagree": 0}, "mean_difference": -0.615, "mean_absolute_difference_as_percent_of_the_mean_size": 89.1, "mean_absolute_difference_in_changes_between_members_as_percent_of_their_mean_size": 25.0}}}, {"quantity": "the mean of the two charges' relaxation energies, in eV", "methods_and_checks": ["DFT, in supercells of 120 to 224 sites, with the screened hybrid HSE06, r²SCAN with 1/ε∞ of exact exchange (DD-r²SCAN), the middle-range hybrid HISS and plain r²SCAN. Each has its own band edges and its own curves, along the line between the two charges' minima. A small v is a vacancy. These missed their lab check: 20 in HSE06, mostly in GaN, were too large by 0.17 eV on average (53% of their mean), as an offset and not a factor, though changes within a host were good to 28%."], "members": [{"member": "(+1/0)", "note": "It lies on site 2 of Ga's 2 kinds (6 O at a mean 2.00 Å in the crystal) and site 2 of Ga's 2 kinds (6 O at a mean 2.00 Å in the crystal). Its own record has further notes. HSE06's rests on an extended curve.", "HSE06": 1.09, "DD-r²SCAN": 1.37, "HISS": 1.46, "r²SCAN": 0.32}, {"member": "(0/-1)", "note": "It lies on site 2 of Ga's 2 kinds (6 O at a mean 2.00 Å in the crystal) and site 2 of Ga's 2 kinds (6 O at a mean 2.00 Å in the crystal). HSE06's and r²SCAN's rest on an extended curve.", "HSE06": 1.11, "DD-r²SCAN": 1.34, "HISS": 1.45, "r²SCAN": 0.43}], "agreement": {"margin": 0.03, "all methods": {"on_each_member's_sign": {"agree": 2, "disagree": 0}, "on_each_pair's_order": {"agree": 0, "disagree": 0}}, "DD-r²SCAN against HSE06": {"on_each_member's_sign": {"agree": 2, "disagree": 0}, "on_each_pair's_order": {"agree": 0, "disagree": 0}, "mean_difference": 0.255, "mean_absolute_difference_as_percent_of_the_mean_size": 23.2, "mean_absolute_difference_in_changes_between_members_as_percent_of_their_mean_size": null}, "HISS against HSE06": {"on_each_member's_sign": {"agree": 2, "disagree": 0}, "on_each_pair's_order": {"agree": 0, "disagree": 0}, "mean_difference": 0.355, "mean_absolute_difference_as_percent_of_the_mean_size": 32.3, "mean_absolute_difference_in_changes_between_members_as_percent_of_their_mean_size": null}, "r²SCAN against HSE06": {"on_each_member's_sign": {"agree": 2, "disagree": 0}, "on_each_pair's_order": {"agree": 0, "disagree": 0}, "mean_difference": -0.725, "mean_absolute_difference_as_percent_of_the_mean_size": 65.9, "mean_absolute_difference_in_changes_between_members_as_percent_of_their_mean_size": null}}}, {"quantity": "the classical barrier to capturing an electron, in eV, where the level is in the gap and the curves give one under 2.5", "methods_and_checks": ["DFT, in supercells of 120 to 224 sites, with the screened hybrid HSE06, r²SCAN with 1/ε∞ of exact exchange (DD-r²SCAN), the middle-range hybrid HISS and plain r²SCAN. Each has its own band edges and its own curves, along the line between the two charges' minima. A small v is a vacancy. These missed their lab check: half of 16 in HSE06 were 0.12 to 2.3 eV where the measured activation energy is under 0.09, so a high one doesn't show that the real capture is slow."], "members": [{"member": "(+1/0)", "note": "It lies on site 2 of Ga's 2 kinds (6 O at a mean 2.00 Å in the crystal) and site 2 of Ga's 2 kinds (6 O at a mean 2.00 Å in the crystal). Its own record has further notes. HSE06's, DD-r²SCAN's and HISS's rest on an extended curve."}, {"member": "(0/-1)", "note": "It lies on site 2 of Ga's 2 kinds (6 O at a mean 2.00 Å in the crystal) and site 2 of Ga's 2 kinds (6 O at a mean 2.00 Å in the crystal). r²SCAN's rests on an extended curve."}]}, {"quantity": "the classical barrier to capturing a hole, in eV, where the level is in the gap and the curves give one under 2.5", "methods_and_checks": ["DFT, in supercells of 120 to 224 sites, with the screened hybrid HSE06, r²SCAN with 1/ε∞ of exact exchange (DD-r²SCAN), the middle-range hybrid HISS and plain r²SCAN. Each has its own band edges and its own curves, along the line between the two charges' minima. A small v is a vacancy. These missed their lab check: half of 16 in HSE06 were 0.12 to 2.3 eV where the measured activation energy is under 0.09, so a high one doesn't show that the real capture is slow."], "members": [{"member": "(+1/0)", "note": "It lies on site 2 of Ga's 2 kinds (6 O at a mean 2.00 Å in the crystal) and site 2 of Ga's 2 kinds (6 O at a mean 2.00 Å in the crystal). Its own record has further notes. HSE06's and DD-r²SCAN's rest on an extended curve.", "HSE06": 0.06, "DD-r²SCAN": 0.0, "HISS": 0.01}, {"member": "(0/-1)", "note": "It lies on site 2 of Ga's 2 kinds (6 O at a mean 2.00 Å in the crystal) and site 2 of Ga's 2 kinds (6 O at a mean 2.00 Å in the crystal). HSE06's, DD-r²SCAN's, HISS's and r²SCAN's rest on an extended curve.", "HSE06": 0.0, "DD-r²SCAN": 0.03, "HISS": 0.0, "r²SCAN": 0.01}], "agreement": {"margin": 0.03, "all methods": {"on_each_member's_sign": {"agree": 0, "disagree": 0, "too_close_to_tell": 2}, "on_each_pair's_order": {"agree": 0, "disagree": 0}}, "DD-r²SCAN against HSE06": {"on_each_member's_sign": {"agree": 0, "disagree": 0, "too_close_to_tell": 2}, "on_each_pair's_order": {"agree": 0, "disagree": 0}, "mean_difference": -0.015, "mean_absolute_difference_as_percent_of_the_mean_size": null, "mean_absolute_difference_in_changes_between_members_as_percent_of_their_mean_size": 150.0}, "HISS against HSE06": {"on_each_member's_sign": {"agree": 0, "disagree": 0, "too_close_to_tell": 2}, "on_each_pair's_order": {"agree": 0, "disagree": 0}, "mean_difference": -0.025, "mean_absolute_difference_as_percent_of_the_mean_size": null, "mean_absolute_difference_in_changes_between_members_as_percent_of_their_mean_size": 83.3}}}]}